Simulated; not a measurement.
{"formula": "ThSi2", "space_group": "P6/mmm", "property": "relaxed structure and ground state", "method": {"name": "SCAN", "program": "VASP 6.6.1", "in_general": "The crystal is relaxed with density functional theory in VASP, a plane-wave PAW code, using SCAN, a meta-GGA functional, with spin. DFT starts from a learned potential's guess (PET-MAD or PET-OMat) where that lies near the starting structure, and from the starting structure too where the guess goes far. A few collinear magnetic orders are tried wherever a moment survives, and the relaxation keeps the starting symmetry unless such an order lowers it. All this is at 0 K, for perfectly ordered crystals, without zero-point energy, spin–orbit coupling, a Hubbard U or long-range dispersion forces. VASP gives the energies, forces and stresses, and our own optimiser moves the atoms and the cell, with the stress corrected for the finite cutoff.", "caveats": ["Real samples usually lack some of their Si. This is the ideal structure, with none missing."]}, "notes": ["Thorium has no stable isotope, so this crystal is radioactive."], "structure": {"cell": {"a": 4.088, "c": 4.176}, "sites": [["Th", "1a", 0, 0, 0], ["Si", "2d", "1/3", "2/3", 0.5]], "relaxed_in": "SCAN", "starting_structure": "a measured one from the Crystallography Open Database", "before_relaxation": {"space_group": "P6/mmm", "cell": {"a": 4.136, "c": 4.126}, "sites": [["Th", "1a", 0, 0, 0], ["Si", "2d", "1/3", "2/3", 0.5]]}}, "values": {"volume_Å3_per_atom": 20.14, "density_g_per_cm3": 7.92, "formation_energy_eV_per_atom": -0.57, "band_gap_eV": 0.0, "magnetic_order": "none"}, "measured": ["Measured at an unlisted temperature: a = 4.136 Å and c = 4.126 Å (Brown, Acta Crystallographica 14, 860, 1961; COD 2310354). The relaxed volume is 1.1% smaller."], "notes_on_the_results": {"notes": ["Relaxed ThSi₂: space group P6/mmm, 3 atoms in the primitive cell, 20.14 Å³ per atom, 7.92 g/cm³", "Neighbours: Th has 12 Si at 3.15 Å. Si has 3 Si at 2.36 Å and 6 Th at 3.15 Å.", "Formation energy: −0.570 eV per atom, from fcc Th (space group Fm-3m) and Si (space group Fd-3m).", "Magnetism: no moments. No lower state came from starting with parallel spins. The first, coarse run had moments, which died in the relaxation.", "Band gap (SCAN): none, so it is a metal. The density of states at the Fermi level, averaged over about 0.1 eV, is 0.41 per eV per atom."]}, "run_times": {"this_calculation": ["VASP, SCAN single point, 3 runs (3 atoms, light settings): from 19 s (8×8×8 k-mesh) to 44 s (8×8×8 k-mesh, spin-polarised) on 4 vCPUs (Intel Xeon), summing to 94 s.", "The learned potential PET-OMat, finite-difference Hessian to precondition DFT's relaxation, 3 runs (3 atoms): 9 to 13 s each on 4 vCPUs (Intel Xeon), summing to 34 s.", "VASP, SCAN relaxation, 3 runs (3 atoms): from 2.2 min (392 k-points, spin-polarised, 4 steps) to 3.2 min (392 k-points, spin-polarised, 5 steps) on 4 vCPUs (Intel Xeon), summing to 8.2 min.", "VASP, SCAN single point with band energies (3 atoms, 10×10×10 k-mesh, bands at 171 k-points): 70 s on 4 vCPUs (Intel Xeon).", "Together these used 46 vCPU-minutes."]}}